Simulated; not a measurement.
{"formula": "CaAuZn2Ga", "space_group": "Imm2", "property": "Bader charges", "method": {"name": "r²SCAN, with Bader's analysis of the density", "program": "our DFT code", "known_error": "In our tests on over 100 crystals, our DFT code's and VASP's mean charges of an element differed by 0.01 e in the median, and by about 0.3 e at most, in perchlorates, where our DFT code's match a calculation with all the electrons."}, "notes": ["Sites are numbered by element in the order of the structure's list, and are given only where an element's atoms differ by 0.05 e or more.", "A Bader charge is not an oxidation state: in a salt it's usually smaller, and in an alloy it also counts how the atoms share the space.", "Our own script averages the atoms' charges, and gives any maximum of the density on a bond between two like atoms of a non-metal or metalloid to those atoms.", "Electrons between the atoms, as in an electride, count as an atom's unless the density has a maximum there.", "The values leave out spin–orbit coupling."], "structure": {"cell": {"a": 4.164, "b": 4.165, "c": 11.176}, "sites": [["Ca", "2a", 0, 0, 0], ["Au", "2a", 0, 0, 0.3901], ["Zn", "2a", 0, 0, 0.6169], ["Zn", "2b", 0, 0.5, 0.2459], ["Ga", "2b", 0, 0.5, 0.7474]], "relaxed_in": "r²SCAN", "starting_structure": "a calculated one from the Alexandria database"}, "values": {"mean_charges_e": {"Ca": 1.44, "Au": -1.25, "Zn": -0.11, "Ga": 0.03}, "charges_of_unlike_sites_e": {"Zn1": -0.29, "Zn2": 0.07}, "mean_basin_volumes_Å3": {"Ca": 14.3, "Au": 28.2, "Zn": 17.8, "Ga": 18.8}}, "ground_state": {"method": "r²SCAN", "program": "our DFT code", "energy_above_hull_meV_per_atom": 49, "magnetic_order": "none"}, "run_times": {"this_property": ["Our DFT code, r²SCAN single point with Bader charges (5 atoms, 864 k-points): 26 s on 4 vCPUs (AMD EPYC)."]}}